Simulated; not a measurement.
{"formula": "MnFe2Co3Sn6", "space_group": "P2/m", "property": "altermagnetism and spin splitting", "method": {"name": "r²SCAN", "program": "dft", "known_error": "Its classing of a given order agreed with a second analysis for all 137 antiferromagnets in our tests, so it is as sure as the calculated order and structure."}, "notes": ["The values leave out spin–orbit coupling.", "The remaining notes are on the crystal's structure and ground state.", "r²SCAN puts the magnetic metals Cr, Fe and Co too low in energy beside many of their compounds, so one that has been made can seem unstable, most of all where that element is among its competing phases. r²SCAN puts grey tin, the reference for Sn, about 0.1 eV per atom too far below white tin, the metal (against the real difference in Mehl et al., arXiv:2010.07168). So a metal's formation energy can be about 0.1 eV too high for each Sn atom, as our fit to measured intermetallics also finds, with a wide scatter. That changes its energy above the hull only where elemental Sn is a competing phase.", "r²SCAN can give a metal moments that are too large, or that the real one lacks, and can choose the wrong order."], "caution": "The crystal's structure or ground state is in some doubt; see the notes after the results.", "values": {"is_altermagnet": false, "largest_spin_moment_within_a_sphere_μB": 3.22}, "structure": {"cell": {"a": 5.265, "b": 4.438, "c": 9.274, "beta": 89.17}, "sites": [["Mn", "1a", 0, 0, 0], ["Fe", "1d", 0.5, 0, 0], ["Fe", "1g", 0.5, 0, 0.5], ["Co", "1c", 0, 0, 0.5], ["Co", "2m", 0.2512, 0, 0.2384], ["Sn", "2m", 0.2468, 0, 0.7436], ["Sn", "2n", 0.2509, 0.5, 0.4107], ["Sn", "2n", 0.2491, 0.5, 0.0831]], "relaxed_in": "r²SCAN", "starting_structure": "a calculated one, made by putting other elements into a structure from the Materials Project or the Crystallography Open Database and relaxing it with the learned potential PET-OMat"}, "ground_state": {"method": "r²SCAN", "program": "dft", "energy_above_hull_meV_per_atom": 159, "magnetic_order": "antiferromagnetic"}, "notes_on_the_results": {"notes": ["In the calculated order, spins are parallel out to 2.63 Å, and opposed in all of the Co1–Co2 pairs at 2.75 Å and in all of the Co2–Fe2 pairs at 2.77 Å. An element's sites are numbered as they come in the structure. The real crystal's pattern can be another.", "It isn't an altermagnet, since a translation takes one spin's atoms to the other's, which makes the two spins' bands the same at every k-point. None of the orders that were searched is one.", "The remaining notes are on the crystal's structure and ground state.", "Against the structure on which the magnetic orders were first compared, the lowest one's relaxation strains the crystal by up to 2.2% and shifts atoms by up to 0.11 Å."]}}